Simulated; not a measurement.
{"formula": "NaCu3F7", "space_group": "C2/c", "property": "dielectric response", "method": {"name": "r²SCAN finite displacements for the vibrations and the Born charges, by forces and Berry phases, and HSE06 perturbation theory for the electronic permittivity, at 0 K, in its magnetic order", "program": "dft", "known_error": "In our tests of this method on magnetic insulators in which HSE06 gave a value, most of them with a U, the electronic permittivity was typically 5% from the measured one (12 crystals, whose mean errors reached 10%), and the static one typically 7% (15, many measured at room temperature, whose mean errors reached 21%)."}, "notes": ["Perturbation theory here doesn't take r²SCAN with spin, so the electronic permittivity is HSE06's, on the same structure.", "The indices and the reflectance, at normal incidence, hold well below the gap and above the vibrations, and the polarisability is by Clausius and Mossotti's relation. A single permittivity is a mean over directions, and the single index and the reflectance follow from the mean electronic permittivity. The principal indices are listed lowest first, and the birefringence is their spread.", "Tensors have x along a and y in the plane of a and b, and a Born tensor is that of the atom at its site's listed position, with a row for each direction of the field. An element's sites are numbered in the structure's order.", "The listed frequencies are harmonic, at Γ and transverse, with each degenerate set given once. Stability away from Γ wasn't calculated.", "The remaining notes are on the crystal's structure and ground state.", "r²SCAN can choose the wrong magnetic order, or give one to a crystal that really has none."], "caution": "Some of these results are doubtful; see the notes after them.", "values": {"static_permittivity": 6.2, "electronic_permittivity": 2.33, "ionic_permittivity": 3.87, "refractive_index": 1.53, "principal_refractive_indices": [1.495, 1.513, 1.573], "birefringence": 0.078, "reflectance_below_the_gap": 0.044, "electronic_polarisability_Å3_per_formula_unit": 9.58, "static_permittivity_tensor": [[5.39, 0, 0.81], [0, 6.98, 0], [0.81, 0, 6.23]], "electronic_permittivity_tensor": [[2.39, 0, -0.11], [0, 2.29, 0], [-0.11, 0, 2.32]], "born_charges_e": [{"site": "Na", "mean": 1.14, "tensor": [[1.17, 0.01, 0.07], [-0.03, 1.15, 0.1], [0.08, 0, 1.1]]}, {"site": "Cu1", "mean": 2.12, "tensor": [[2.17, -0.21, -0.26], [-0.13, 2.09, -0.06], [-0.26, -0.25, 2.08]]}, {"site": "Cu2", "mean": 2.11, "tensor": [[2.22, -0.02, -0.25], [-0.18, 1.83, -0.05], [-0.19, -0.11, 2.28]]}, {"site": "Cu3", "mean": 1.9, "tensor": [[2.06, 0.1, -0.32], [0.26, 1.88, 0.41], [-0.44, 0.36, 1.76]]}, {"site": "F1", "mean": -1.06, "tensor": [[-0.99, 0, 0.36], [0, -0.71, 0], [0.33, 0, -1.48]]}, {"site": "F2", "mean": -1.03, "tensor": [[-1.45, 0.44, 0], [0.46, -1.0, 0], [0.01, 0.03, -0.63]]}, {"site": "F3", "mean": -1.01, "tensor": [[-0.83, -0.14, -0.09], [-0.21, -1.43, -0.15], [-0.08, -0.11, -0.78]]}, {"site": "F4", "mean": -1.06, "tensor": [[-1.03, 0.18, 0.29], [0.15, -0.7, 0.15], [0.31, 0.13, -1.45]]}], "infrared_active_frequencies_cm-1": [64, 78, 83, 93, 98, 111, 115, 115, 118, 128, 138, 142, 149, 150, 159, 166, 173, 174, 190, 204, 210, 216, 224, 233, 239, 245, 261, 262, 273, 292, 372, 379, 388, 389, 423, 466, 468, 522, 527, 545, 558, 567], "permittivity_that_each_adds": [0.24, 0.01, 0.04, 0.2, 0.01, 0.36, 0.08, 0.01, 0.09, 0.03, 0.05, 0.09, 0.06, 0.01, 0.02, 0.21, 0.18, 0.0, 0.69, 0.01, 0.08, 0.06, 0.09, 0.06, 0.26, 0.01, 0.0, 0.0, 0.07, 0.03, 0.05, 0.11, 0.0, 0.01, 0.03, 0.25, 0.0, 0.08, 0.13, 0.09, 0.01, 0.03], "other_optical_frequencies_cm-1": [63, 94, 128, 154, 158, 175, 175, 220, 234, 235, 279, 296, 297, 301, 346, 372, 468, 468, 476, 526, 550], "highest_polar_longitudinal_frequency_cm-1": 618}, "structure": {"cell": {"a": 12.066, "b": 7.292, "c": 6.894, "beta": 120.65}, "sites": [["Na", "4a", 0, 0, 0], ["Cu", "4b", 0, 0.5, 0], ["Cu", "4c", 0.25, 0.25, 0], ["Cu", "4d", 0.25, 0.25, 0.5], ["F", "4e", 0, 0.3936, 0.25], ["F", "8f", 0.0947, 0.2948, -0.0027], ["F", "8f", 0.1545, 0.0357, 0.3938], ["F", "8f", 0.1724, 0.2971, 0.6822]], "relaxed_in": "r²SCAN", "starting_structure": "a measured one from the Crystallography Open Database"}, "ground_state": {"method": "r²SCAN", "program": "dft", "energy_above_hull_meV_per_atom": 1, "magnetic_order": "antiferromagnetic"}, "notes_on_the_results": {"notes": ["Of the 3.87 that the ions add to the mean permittivity, 0.69 comes from the vibration at 190 cm⁻¹ (kinetic energy 65% F, 23% Cu and 12% Na) and 0.36 from that at 111 cm⁻¹ (52% Cu, 25% F and 23% Na). The lowest vibration that adds 0.1 or more is at 64 cm⁻¹ (56% Cu and 35% F), and adds 0.24. The polar vibrations' mean frequency, weighted by what each adds and taken over inverse squares, is 140 cm⁻¹.", "The lowest optical vibration's kinetic energy is 100% F, and the highest one's 82% F and 18% Cu.", "Where the gap without exact exchange is narrow or closed, as it is here, HSE06's electronic permittivity can be far off.", "The structure's symmetry forbids piezoelectricity.", "For comparison, the crystal was relaxed again and calculated wholly in PBEsol, with a U of 7 eV on Cu. Its volume there is 0.7% larger. Its gap on the k-mesh is then 3.14 eV. That gives a mean electronic permittivity of 2.65 and a static one of 7.58, with the lowest vibration at 46 cm⁻¹. That relaxation, and any run in PBEsol with phonons or Berry phases, count in this record's times, but not in its values.", "The remaining notes are on the crystal's structure and ground state.", "Without a U, the gap in r²SCAN of a compound with moments on an open d shell can be several times too narrow."]}, "run_times": {"this_property": ["r²SCAN finite-difference Γ-point phonons with their ground state (22 atoms, 96 k-points, spin-polarised): 26 min on 16 vCPUs (Intel Xeon).", "r²SCAN single point with Berry-phase polarisation, 34 runs (22 atoms, 6×6×6 k-mesh, spin-polarised): 39 s to 2.1 min each on 16 vCPUs (Intel Xeon), summing to 46 min.", "HSE06 single point (22 atoms, 36 k-points, spin-polarised): 89 s on 16 vCPUs (Intel Xeon).", "HSE06 DFPT permittivity and Born charges with their ground state (22 atoms, 36 k-points, further k-points of its own for the field's response, spin-polarised): 12 min on 32 vCPUs (Intel Xeon).", "PBEsol+U single point, 3 runs (22 atoms, spin-polarised): from 10 s (48 k-points) to 27 s (150 k-points) on 16 vCPUs (AMD EPYC), summing to 48 s.", "PBEsol+U single point, 2 runs (22 atoms, 24 k-points, spin-polarised, light settings): 14 to 17 s each on 4 vCPUs (AMD EPYC).", "PBEsol+U search for the lowest filling of the orbitals, 2 runs (22 atoms, 12 k-points, spin-polarised, light settings): 16 to 24 s each on 4 vCPUs (AMD EPYC).", "PBEsol+U relaxation (22 atoms, 48 k-points, spin-polarised, 5 steps): 12 s on 16 vCPUs (AMD EPYC).", "PBEsol+U single point with band energies, 2 runs (22 atoms, 150 k-points, spin-polarised): 17 s (bands at 45 k-points) and 41 s (bands at 132 k-points) on 16 vCPUs (AMD EPYC).", "PBEsol+U DFPT Γ-point phonons, permittivity and Born charges with their ground state (22 atoms, 48 k-points, further k-points of its own for the field's response, spin-polarised): 3.9 min on 16 vCPUs (Intel Xeon).", "Together these used 28 vCPU-hours."]}}